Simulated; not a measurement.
{"formula": "Sr3Ca2Sb3", "space_group": "P6_3/mcm", "property": "electric field gradients and quadrupole couplings", "method": {"name": "r²SCAN+rVV10", "program": "dft", "known_error": "In our tests on 74 crystals, none a known magnet or with a U, 83 quadrupole couplings lay typically 10% from the measured ones, but small ones can be far off, and in four salts with nearly degenerate d orbitals Fe's Mössbauer splittings were mostly 1.6 to 3 times too large."}, "notes": ["The gradients are for atoms at rest. Vzz is the tensor's principal value of largest size. A coupling is the size of eQVzz/h, for the isotope's tabulated quadrupole moment Q (Stone, IAEA, INDC(NDS)-0833, 2021).", "Spin–orbit coupling is left out, which can move the gradients at and beside Sb. In our tests it moved some heavy elements' by next to nothing, and Bi's in Bi₂Se₃ by over half.", "The gradients are those of the magnetic state, whose order, uneven filling of the orbitals or slight distortion can give a site a gradient or an asymmetry that the structure's symmetry forbids. Where it makes a site's atoms differ, the largest is given. An NQR line leaves out the hyperfine field of that order, which would split it."], "caution": "Some of these results are doubtful; see the notes after them.", "values": {"sites": {"Sr": {"Vzz_1e21_V_per_m2": -4.57, "asymmetry": 0.5, "isotope": "87Sr", "quadrupole_coupling_size_MHz": 33.7, "highest_NQR_line_MHz": 5.5}, "Ca": {"Vzz_1e21_V_per_m2": 0.26, "asymmetry": 0.0, "isotope": "43Ca", "quadrupole_coupling_size_MHz": 0.261, "highest_NQR_line_MHz": 0.056}, "Sb": {"Vzz_1e21_V_per_m2": -8.57, "asymmetry": 0.16, "Vzz_axis": "at right angles to c (towards a neighbouring Sr)", "isotope": "121Sb", "quadrupole_coupling_size_MHz": 113, "highest_NQR_line_MHz": 33.6}}}, "structure": {"cell": {"a": 9.364, "c": 7.085}, "sites": [["Sr", "6g", 0.2536, 0, 0.25], ["Ca", "4d", "1/3", "2/3", 0], ["Sb", "6g", 0.6075, 0, 0.25]], "relaxed_in": "r²SCAN+rVV10", "starting_structure": "a calculated one from the Alexandria database"}, "ground_state": {"method": "r²SCAN+rVV10", "program": "dft", "energy_above_hull_meV_per_atom": 15, "magnetic_order": "ferromagnetic", "kind_of_order_is_decided_in_this_method": false}, "notes_on_the_results": {"notes": ["By Löwdin's projections, Sb's p orbital along the axis of Vzz holds 1.39 electrons, and the two across it 1.35 each on average. These counts move charge from anions to cations, so they compare only between sites with like neighbours, and to about 0.03 electron. In our tests an imbalance of under 0.2 electron followed the gradient poorly.", "At Sr and Ca, a coarser mesh of k-points may change the gradient by up to a quarter, or by 0.04 × 10²¹ V/m² where it is small.", "The remaining notes are on the crystal's structure and ground state.", "The magnetic order is undecided, since a rougher run with opposed spins, which are slight within the atomic spheres, ended near or below parallel spins and wasn't followed up. DFT often gives a metal weak moments that the real one lacks, so this one's may not be real.", "The ground state's bands, in r²SCAN+rVV10, touch or overlap only slightly, and that functional can close a real gap."]}, "run_times": {"this_property": ["r²SCAN+rVV10 single point with electric field gradients, 2 runs (16 atoms, spin-polarised): 57 s (189 k-points) and 66 s (441 k-points) on 16 vCPUs (AMD EPYC).", "r²SCAN+rVV10 single point (16 atoms, 189 k-points, spin-polarised): 73 s on 16 vCPUs (AMD EPYC).", "Together these used 52 vCPU-minutes."]}}